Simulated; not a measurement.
{"series": "A free film of a compound in the phase tetragonal (P4₂/nmc) with (101) faces, 5 layers of cations thick, at its crystal's own lattice, with 4 × (HF taken up) on each face of the cell", "what_changes": "the compound", "about": "These values are gathered from the members' own records, and the series may have further members that aren't given here. A pair of members is compared in the methods that have both. The methods disagree on it if two put it in opposite orders, each by more than any stated margin, and it's otherwise too close to tell if one is within that margin. Signs are counted likewise. A percentage is null where the mean size is within the margin. Agreement between methods doesn't show that they're right.", "quantities": [{"quantity": "the mean surface energy of its two faces, against free HF at 0 K, in J/m²", "methods_and_checks": ["Single points, in VASP unless another code is named, on r²SCAN+rVV10 structures that the learned potential PET-MAD searched, at 0 K with static nuclei. One-shot HSE06 is HSE06's energy and levels on r²SCAN+rVV10's orbitals, without self-consistency. It hasn't been checked against measurements. A search with twice the effort, from another seed, found a lower form, by over 0.02 J/m², in 3 of 34 films with an ending or moved ions that keep their phase. The largest gain was 0.09 J/m², or 8% of their mean surface energy. The records give the forms so found, but a film with no such start may have missed as much."], "members": [{"member": "HfO2", "note": "A film that we count as having left this phase is 0.04 J/m² lower in r²SCAN+rVV10. The bare film that its change counts from is only metastable, 0.09 J/m² over one that has left the phase, in r²SCAN+rVV10.", "r²SCAN+rVV10": -0.953, "r²SCAN": -1.056, "PBEsol": -0.923, "LDA": -1.15, "one-shot HSE06": -0.913}, {"member": "ZrO2", "r²SCAN+rVV10": -0.934, "r²SCAN": -1.018, "PBEsol": -0.908, "LDA": -1.14, "one-shot HSE06": -0.874}, {"member": "Hf0.5Zr0.5O2", "note": "A film that we count as having left this phase is 0.02 J/m² lower in r²SCAN+rVV10. The bare film that its change counts from is only metastable, 0.03 J/m² over one that has left the phase, in r²SCAN+rVV10.", "r²SCAN+rVV10": -0.938, "r²SCAN": -1.035, "PBEsol": -0.909, "LDA": -1.131, "one-shot HSE06": -0.896}], "agreement": {"margin": 0.02, "all methods": {"on_each_member's_sign": {"agree": 3, "disagree": 0}, "on_each_pair's_order": {"agree": 0, "disagree": 0, "too_close_to_tell": 3}}, "r²SCAN against r²SCAN+rVV10": {"on_each_member's_sign": {"agree": 3, "disagree": 0}, "on_each_pair's_order": {"agree": 0, "disagree": 0, "too_close_to_tell": 3}, "mean_difference": -0.0947, "mean_absolute_difference_as_percent_of_the_mean_size": 10.1, "mean_absolute_difference_in_changes_between_members_as_percent_of_their_mean_size": null}, "PBEsol against r²SCAN+rVV10": {"on_each_member's_sign": {"agree": 3, "disagree": 0}, "on_each_pair's_order": {"agree": 0, "disagree": 0, "too_close_to_tell": 3}, "mean_difference": 0.0283, "mean_absolute_difference_as_percent_of_the_mean_size": 3.0, "mean_absolute_difference_in_changes_between_members_as_percent_of_their_mean_size": null}, "LDA against r²SCAN+rVV10": {"on_each_member's_sign": {"agree": 3, "disagree": 0}, "on_each_pair's_order": {"agree": 0, "disagree": 0, "too_close_to_tell": 3}, "mean_difference": -0.199, "mean_absolute_difference_as_percent_of_the_mean_size": 21.1, "mean_absolute_difference_in_changes_between_members_as_percent_of_their_mean_size": null}, "one-shot HSE06 against r²SCAN+rVV10": {"on_each_member's_sign": {"agree": 3, "disagree": 0}, "on_each_pair's_order": {"agree": 0, "disagree": 0, "too_close_to_tell": 3}, "mean_difference": 0.0473, "mean_absolute_difference_as_percent_of_the_mean_size": 5.0, "mean_absolute_difference_in_changes_between_members_as_percent_of_their_mean_size": null}}}, {"quantity": "the film's energy over the compound's usual crystal, against free HF at 0 K, in meV per cation", "methods_and_checks": ["Single points, in VASP unless another code is named, on r²SCAN+rVV10 structures that the learned potential PET-MAD searched, at 0 K with static nuclei. One-shot HSE06 is HSE06's energy and levels on r²SCAN+rVV10's orbitals, without self-consistency. It hasn't been checked against measurements. A search with twice the effort, from another seed, found a lower form, by over 0.02 J/m², in 3 of 34 films with an ending or moved ions that keep their phase. The largest gain was 0.09 J/m², or 8% of their mean surface energy. The records give the forms so found, but a film with no such start may have missed as much."], "members": [{"member": "HfO2", "note": "A film that we count as having left this phase is 0.04 J/m² lower in r²SCAN+rVV10. The bare film that its change counts from is only metastable, 0.09 J/m² over one that has left the phase, in r²SCAN+rVV10.", "r²SCAN+rVV10": -138.2, "r²SCAN": -147.3, "PBEsol": -122.8, "LDA": -206.3, "one-shot HSE06": -99.4}, {"member": "ZrO2", "r²SCAN+rVV10": -204.2, "r²SCAN": -209.1, "PBEsol": -179.1, "LDA": -268.8, "one-shot HSE06": -151.5}, {"member": "Hf0.5Zr0.5O2", "note": "A film that we count as having left this phase is 0.02 J/m² lower in r²SCAN+rVV10. The bare film that its change counts from is only metastable, 0.03 J/m² over one that has left the phase, in r²SCAN+rVV10.", "r²SCAN+rVV10": -169.2, "r²SCAN": -177.0, "PBEsol": -149.2, "LDA": -233.6, "one-shot HSE06": -126.3}], "agreement": {"margin": 3.0, "all methods": {"on_each_member's_sign": {"agree": 3, "disagree": 0}, "on_each_pair's_order": {"agree": 3, "disagree": 0}}, "r²SCAN against r²SCAN+rVV10": {"on_each_member's_sign": {"agree": 3, "disagree": 0}, "on_each_pair's_order": {"agree": 3, "disagree": 0}, "mean_difference": -7.27, "mean_absolute_difference_as_percent_of_the_mean_size": 4.3, "mean_absolute_difference_in_changes_between_members_as_percent_of_their_mean_size": 6.4}, "PBEsol against r²SCAN+rVV10": {"on_each_member's_sign": {"agree": 3, "disagree": 0}, "on_each_pair's_order": {"agree": 3, "disagree": 0}, "mean_difference": 20.2, "mean_absolute_difference_as_percent_of_the_mean_size": 11.8, "mean_absolute_difference_in_changes_between_members_as_percent_of_their_mean_size": 14.7}, "LDA against r²SCAN+rVV10": {"on_each_member's_sign": {"agree": 3, "disagree": 0}, "on_each_pair's_order": {"agree": 3, "disagree": 0}, "mean_difference": -65.7, "mean_absolute_difference_as_percent_of_the_mean_size": 38.5, "mean_absolute_difference_in_changes_between_members_as_percent_of_their_mean_size": 5.6}, "one-shot HSE06 against r²SCAN+rVV10": {"on_each_member's_sign": {"agree": 3, "disagree": 0}, "on_each_pair's_order": {"agree": 3, "disagree": 0}, "mean_difference": 44.8, "mean_absolute_difference_as_percent_of_the_mean_size": 26.3, "mean_absolute_difference_in_changes_between_members_as_percent_of_their_mean_size": 21.1}}}, {"quantity": "the film's gap, in eV", "methods_and_checks": ["Single points, in VASP unless another code is named, on r²SCAN+rVV10 structures that the learned potential PET-MAD searched, at 0 K with static nuclei. One-shot HSE06 is HSE06's energy and levels on r²SCAN+rVV10's orbitals, without self-consistency. The crystals' ionisation energies in HSE06, one-shot or self-consistent, against 9 from photoemission on oxides and GaN: 7% off on average (our mark is 10%), and 3 are too large in size; the changes between them are 71% off (mark 50%), and 24 of 27 go the right way. This missed our marks. A search with twice the effort, from another seed, found a lower form, by over 0.02 J/m², in 3 of 34 films with an ending or moved ions that keep their phase. The largest gain was 0.09 J/m², or 8% of their mean surface energy. The records give the forms so found, but a film with no such start may have missed as much. With hydrogen on the faces, the levels depend on which of several nearly tied arrangements is lowest. In 33 of our first 94 watered films with several forms, those within 0.1 eV of each other differed by over 0.5 eV in the vacuum's step, and by up to 1.9 eV, or 30% of an ionisation energy. One-shot gaps are wider than self-consistent ones by 10% in TiO2, 32% in CeO2, and within 5% of them in our other compounds that had both."], "members": [{"member": "HfO2", "note": "A film that we count as having left this phase is 0.04 J/m² lower in r²SCAN+rVV10. The bare film that its change counts from is only metastable, 0.09 J/m² over one that has left the phase, in r²SCAN+rVV10.", "r²SCAN+rVV10": 5.18, "one-shot HSE06": 6.4}, {"member": "ZrO2", "r²SCAN+rVV10": 4.78, "one-shot HSE06": 6.01}, {"member": "Hf0.5Zr0.5O2", "note": "A film that we count as having left this phase is 0.02 J/m² lower in r²SCAN+rVV10. The bare film that its change counts from is only metastable, 0.03 J/m² over one that has left the phase, in r²SCAN+rVV10.", "r²SCAN+rVV10": 4.91, "one-shot HSE06": 6.15}], "agreement": {"margin": 0.05, "one-shot HSE06 against r²SCAN+rVV10": {"on_each_member's_sign": {"agree": 3, "disagree": 0}, "on_each_pair's_order": {"agree": 3, "disagree": 0}, "mean_difference": 1.23, "mean_absolute_difference_as_percent_of_the_mean_size": 24.8, "mean_absolute_difference_in_changes_between_members_as_percent_of_their_mean_size": 5.0}}}, {"quantity": "the crystal's ionisation energy through the film's faces, as their mean, in eV", "methods_and_checks": ["Single points, in VASP unless another code is named, on r²SCAN+rVV10 structures that the learned potential PET-MAD searched, at 0 K with static nuclei. One-shot HSE06 is HSE06's energy and levels on r²SCAN+rVV10's orbitals, without self-consistency. The crystals' ionisation energies in HSE06, one-shot or self-consistent, against 9 from photoemission on oxides and GaN: 7% off on average (our mark is 10%), and 3 are too large in size; the changes between them are 71% off (mark 50%), and 24 of 27 go the right way. This missed our marks. A search with twice the effort, from another seed, found a lower form, by over 0.02 J/m², in 3 of 34 films with an ending or moved ions that keep their phase. The largest gain was 0.09 J/m², or 8% of their mean surface energy. The records give the forms so found, but a film with no such start may have missed as much. With hydrogen on the faces, the levels depend on which of several nearly tied arrangements is lowest. In 33 of our first 94 watered films with several forms, those within 0.1 eV of each other differed by over 0.5 eV in the vacuum's step, and by up to 1.9 eV, or 30% of an ionisation energy. One-shot gaps are wider than self-consistent ones by 10% in TiO2, 32% in CeO2, and within 5% of them in our other compounds that had both."], "members": [{"member": "HfO2", "note": "A film that we count as having left this phase is 0.04 J/m² lower in r²SCAN+rVV10. The bare film that its change counts from is only metastable, 0.09 J/m² over one that has left the phase, in r²SCAN+rVV10.", "r²SCAN+rVV10": 6.64, "one-shot HSE06": 7.34}, {"member": "ZrO2", "r²SCAN+rVV10": 7.41, "one-shot HSE06": 8.13}, {"member": "Hf0.5Zr0.5O2", "note": "A film that we count as having left this phase is 0.02 J/m² lower in r²SCAN+rVV10. The bare film that its change counts from is only metastable, 0.03 J/m² over one that has left the phase, in r²SCAN+rVV10.", "r²SCAN+rVV10": 6.91, "one-shot HSE06": 7.61}], "agreement": {"margin": 0.05, "one-shot HSE06 against r²SCAN+rVV10": {"on_each_member's_sign": {"agree": 3, "disagree": 0}, "on_each_pair's_order": {"agree": 3, "disagree": 0}, "mean_difference": 0.707, "mean_absolute_difference_as_percent_of_the_mean_size": 10.1, "mean_absolute_difference_in_changes_between_members_as_percent_of_their_mean_size": 2.6}}}, {"quantity": "the energy of the change from the bare film, against free HF at 0 K, in eV for each (HF taken up)", "methods_and_checks": ["Single points, in VASP unless another code is named, on r²SCAN+rVV10 structures that the learned potential PET-MAD searched, at 0 K with static nuclei. One-shot HSE06 is HSE06's energy and levels on r²SCAN+rVV10's orbitals, without self-consistency. It hasn't been checked against measurements. A search with twice the effort, from another seed, found a lower form, by over 0.02 J/m², in 3 of 34 films with an ending or moved ions that keep their phase. The largest gain was 0.09 J/m², or 8% of their mean surface energy. The records give the forms so found, but a film with no such start may have missed as much."], "members": [{"member": "HfO2", "note": "A film that we count as having left this phase is 0.04 J/m² lower in r²SCAN+rVV10. The bare film that its change counts from is only metastable, 0.09 J/m² over one that has left the phase, in r²SCAN+rVV10.", "r²SCAN+rVV10": -1.751, "r²SCAN": -1.655, "PBEsol": -1.51, "LDA": -1.833, "one-shot HSE06": -1.476}, {"member": "ZrO2", "r²SCAN+rVV10": -1.699, "r²SCAN": -1.601, "PBEsol": -1.49, "LDA": -1.81, "one-shot HSE06": -1.443}, {"member": "Hf0.5Zr0.5O2", "note": "A film that we count as having left this phase is 0.02 J/m² lower in r²SCAN+rVV10. The bare film that its change counts from is only metastable, 0.03 J/m² over one that has left the phase, in r²SCAN+rVV10.", "r²SCAN+rVV10": -1.721, "r²SCAN": -1.625, "PBEsol": -1.496, "LDA": -1.811, "one-shot HSE06": -1.46}], "agreement": {"margin": 0.03, "all methods": {"on_each_member's_sign": {"agree": 3, "disagree": 0}, "on_each_pair's_order": {"agree": 0, "disagree": 0, "too_close_to_tell": 3}}, "r²SCAN against r²SCAN+rVV10": {"on_each_member's_sign": {"agree": 3, "disagree": 0}, "on_each_pair's_order": {"agree": 1, "disagree": 0, "too_close_to_tell": 2}, "mean_difference": 0.0967, "mean_absolute_difference_as_percent_of_the_mean_size": 5.6, "mean_absolute_difference_in_changes_between_members_as_percent_of_their_mean_size": 3.8}, "PBEsol against r²SCAN+rVV10": {"on_each_member's_sign": {"agree": 3, "disagree": 0}, "on_each_pair's_order": {"agree": 0, "disagree": 0, "too_close_to_tell": 3}, "mean_difference": 0.225, "mean_absolute_difference_as_percent_of_the_mean_size": 13.1, "mean_absolute_difference_in_changes_between_members_as_percent_of_their_mean_size": 61.5}, "LDA against r²SCAN+rVV10": {"on_each_member's_sign": {"agree": 3, "disagree": 0}, "on_each_pair's_order": {"agree": 0, "disagree": 0, "too_close_to_tell": 3}, "mean_difference": -0.0943, "mean_absolute_difference_as_percent_of_the_mean_size": 5.5, "mean_absolute_difference_in_changes_between_members_as_percent_of_their_mean_size": 55.8}, "one-shot HSE06 against r²SCAN+rVV10": {"on_each_member's_sign": {"agree": 3, "disagree": 0}, "on_each_pair's_order": {"agree": 1, "disagree": 0, "too_close_to_tell": 2}, "mean_difference": 0.264, "mean_absolute_difference_as_percent_of_the_mean_size": 15.3, "mean_absolute_difference_in_changes_between_members_as_percent_of_their_mean_size": 36.5}}}, {"quantity": "the mean surface stress, in N/m", "methods_and_checks": ["Single points, in VASP unless another code is named, on r²SCAN+rVV10 structures that the learned potential PET-MAD searched, at 0 K with static nuclei. One-shot HSE06 is HSE06's energy and levels on r²SCAN+rVV10's orbitals, without self-consistency. It hasn't been checked against measurements. A search with twice the effort, from another seed, found a lower form, by over 0.02 J/m², in 3 of 34 films with an ending or moved ions that keep their phase. The largest gain was 0.09 J/m², or 8% of their mean surface energy. The records give the forms so found, but a film with no such start may have missed as much."], "members": [{"member": "HfO2", "note": "A film that we count as having left this phase is 0.04 J/m² lower in r²SCAN+rVV10. The bare film that its change counts from is only metastable, 0.09 J/m² over one that has left the phase, in r²SCAN+rVV10.", "r²SCAN+rVV10": -1.15}, {"member": "ZrO2", "r²SCAN+rVV10": -0.96}, {"member": "Hf0.5Zr0.5O2", "note": "A film that we count as having left this phase is 0.02 J/m² lower in r²SCAN+rVV10. The bare film that its change counts from is only metastable, 0.03 J/m² over one that has left the phase, in r²SCAN+rVV10.", "r²SCAN+rVV10": -1.08}]}]}